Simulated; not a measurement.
{"formula": "MnAu6Sn", "space_group": "C2/m", "property": "magnetic ground state among collinear orders", "method": {"name": "r²SCAN", "program": "dft", "known_error": "On metals of V to Ni other than oxides and halides in our tests, it told rightly whether a magnet has a net moment or is an antiferromagnet in 82 of 96, made strong magnets' net moments 14% too large on average, and gave moments to 13 of 22 that have no magnetic order. Its competing phases and elements may have used any of our builds. Put on one zero, their energies agreed within 0.13 meV per atom in nine of ten, but about one magnetic run in fifty ended in another state."}, "notes": ["The moments are spins alone, and a site's is that within a sphere whose radius is about 0.4 of its atom's shortest bond.", "The values with spin–orbit coupling rest on a further run, with no atom moved and the spins started along c. All the others leave it out.", "The polarisation is averaged over about 0.1 eV.", "Moments that are too large can reverse the polarisation's sign, as they do in iron.", "In our tests r²SCAN made most magnetic metals' net moments too large, a few by over half. A weak moment can be several times too large, and even a large one may not be real."], "caution": "Some of these results are doubtful; see the notes after them.", "values": {"magnetic_order": "ferromagnetic", "kind_of_order_is_decided_in_this_method": true, "net_moment_μB_per_formula_unit": 4.46, "magnetisation_T": 0.36, "site_moments_μB": {"Mn": 4.34}, "spin_polarisation_at_fermi_level_percent": 1, "with_spin_orbit": {"sizes_of_spin_moments_μB": {"Mn": 4.33}, "net_spin_moment_μB_per_formula_unit": 4.43}, "without_it_on_the_same_k_points": {"sizes_of_spin_moments_μB": {"Mn": 4.34}, "net_spin_moment_μB_per_formula_unit": 4.44}, "list_of_orders": [{"order": "parallel spins", "energy_meV_per_magnetic_atom": 0}, {"order": "spins opposed in all of the Mn–Mn pairs at 4.08 Å, half at 5.12 Å and half at 7.86 Å", "energy_meV_per_magnetic_atom": 9.4}, {"order": "spins opposed in half of the Mn–Mn pairs at 4.08 Å, 1/4 at 5.12 Å and 1/4 at 7.86 Å", "energy_meV_per_magnetic_atom": 14.3}, {"order": "spins opposed in none of the Mn–Mn pairs at 4.08 Å, none at 5.12 Å and all at 7.86 Å", "energy_meV_per_magnetic_atom": 24}]}, "structure": {"cell": {"a": 9.391, "b": 4.113, "c": 8.25, "beta": 115.58}, "sites": [["Mn", "2a", 0, 0, 0], ["Au", "4i", 0.2408, 0, 0.363], ["Au", "4i", 0.2588, 0, 0.8842], ["Au", "4i", 0.5018, 0, 0.7572], ["Sn", "2c", 0, 0, 0.5]], "relaxed_in": "r²SCAN", "starting_structure": "a calculated one from the Alexandria database"}, "ground_state": {"method": "r²SCAN", "program": "dft", "energy_above_hull_meV_per_atom": 47}, "notes_on_the_results": {"notes": ["By their coarse meshes of k-points, the list's energies can be several meV off.", "This is the lowest state found from six collinear starts. The list's distances and energies, per Mn, are from rougher runs with fewer k-points, on the structure relaxed from parallel spins. With the two compared states relaxed and with the full k-points, the best other state lies 16.7 meV per Mn higher. The list leaves out further states, from +33 up.", "By our own fit to the orders' energies, the Mn–Mn pairs at 4.08 Å favour opposed spins, yet this order has them parallel. So a non-collinear order, which this search leaves out, may be lower."]}}